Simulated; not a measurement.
{"formula": "ZnGeO3", "space_group": "R3c", "property": "point defect", "of": {"defect": "Zn vacancy"}, "method": {"name": "HSE06 supercell at one k-point, with the atoms held where r²SCAN left them after a search in PBEsol, and corrected for its size", "program": "VASP 6.6.1, with our DFT code for the band gap and the permittivities, and pydefect 0.10.1 for the correction", "known_error": "This sort of defect wasn't checked systematically, but donors' levels deeper than 0.1 eV were 0.3 eV from measured ones on average, and anion vacancies' 0.5 eV; it binds localised holes less deeply than our study in r²SCAN, by up to 2 eV in the widest gaps."}, "notes": ["Charges from +4 to −2 were calculated, in a supercell of 80 atoms whose images lie 10.0 Å apart. There, at one mean-value k-point, away from Γ, VASP relaxed 37 defect structures with PBEsol, and then, with r²SCAN, the best at each charge that the defect held. A relaxation stops, often at its first step in the second functional, once it is predicted to gain under 4 meV more in the first or 8 meV in the second, and that gain is counted. One that runs out of steps may have up to 50 meV left. The size correction (after Kumagai and Oba) uses a static permittivity of 14 to 26 by axis.", "At a charge of 0 or above, the vacancy's holes can bond the anions around it in many ways. So further starting structures brought those anions together, or moved one towards the empty site. The most promising new structures, if any, were also relaxed in r²SCAN, and count where it finds them clearly lower. A still lower one isn't ruled out.", "Only the nearest neighbours are listed, so longer bonds may be left out.", "The remaining notes are on the crystal's structure and ground state.", "The gap of an oxide of Zn, Cd, In or tetravalent Sn in r²SCAN is often half the real one."], "caution": "Some of these results are doubtful; see the notes after them.", "structure": {"cell": {"a": 5.016, "c": 13.051}, "sites": [["Zn", "6a", 0, 0, 0], ["Ge", "6a", 0, 0, 0.2238], ["O", "18b", 0.0542, 0.345, 0.2967]], "relaxed_in": "r²SCAN", "starting_structure": "a calculated one from the Open Quantum Materials Database"}, "values": {"host_band_gap_eV": 3.68, "stable_charges": null, "transition_levels": [{"charges": "+2/+1", "above_valence_band_eV": 0.34, "below_conduction_band_eV": 3.33}, {"charges": "+1/-2", "above_valence_band_eV": null, "below_conduction_band_eV": null}]}, "ground_state": {"method": "r²SCAN", "program": "our DFT code", "energy_above_hull_meV_per_atom": 81, "magnetic_order": "none"}, "notes_on_the_results": {"notes": ["VASP then ran HSE06 on five of the defect's structures and on the perfect cell, with the atoms held. Those are the states that were stable in r²SCAN or might become so, and the hybrid hasn't tested any other charge. The valence-band top is the perfect cell's highest level, moved by r²SCAN's step from its k-point to the true top, and the gap of 3.7 eV is HSE06's by our DFT code.", "The study in r²SCAN has these doubts. The closed shell at a charge of 0 came out unstable beside a stable open one, from whose structure it wasn't started. So a lower form or spin of it may have been missed, and its energy and levels aren't settled. By this method a hole also traps itself in the perfect crystal, by perhaps 0.29 eV, so no more than the rest of its depth binds it to the defect. The hybrid ran only on its structures, so a level beside a charge of 0 isn't settled here either.", "As the Fermi level rises through the gap, the defect's charge seems to go from +2 to +1, then −2. (+2/+1) lies 0.34 eV above the valence-band top and 3.33 eV below the conduction-band bottom. (+1/−2) isn't settled, and came out 1.00 eV above the valence-band top and 2.68 eV below the conduction-band bottom. It takes more than one electron at once (negative U), and there the charge 0 lies 0.32 eV higher and −1 lies 0.02 eV higher.", "Counting from the valence-band top, the study from r²SCAN's energies, in the same gap, has (+2/+1) at 0.53 eV; (+1/−1) unsettled at 0.86 eV; (−1/−2) at 1.23 eV. That study's energy at a charge of −1 isn't plain r²SCAN's, whose self-interaction tends to spread a carrier. The trapped hole's energy is taken from its orbital, as calculated in the same structure without that carrier. Not all of that study's levels are settled.", "At a charge of −2, its 6 nearest O (at first 1.97 to 2.28 Å away) move about 0.1 Å outwards. At a charge of +1, with one unpaired electron and 74% of the atoms' spin on one O, one O atom nearby moves 2.1 Å, into the empty site, and then has 1 O at 1.35 Å. At a charge of +2, one O atom nearby moves 2.2 Å, into the empty site, and then has 2 O at 1.40 to 1.67 Å.", "At a charge of +2, HSE06 leaves a force of 1.2 eV/Å, net of any in the perfect cell, on an atom, so that state might gain up to some tenths of an eV by relaxing. With self-interaction taken out, the study in r²SCAN traps a hole 1.23 eV from the valence-band top, at a charge of −1. Methods can differ by half an eV or more on such a carrier, even on one structure.", "HSE06 often makes so wide a gap too narrow, by a few tenths of an eV or, in the widest, by over 2 eV, so levels may lie further from one edge or both than is given, and one just inside the true gap may be missed.", "The remaining notes are on the crystal's structure and ground state.", "Another structure of this formula, one from the Materials Project in space group R-3, lies 65 meV per atom below the crystal."]}, "run_times": {"this_property": ["Our DFT code, r²SCAN single point (10 atoms, 98 k-points): 5 s on 4 vCPUs (Intel Xeon 6975P-C).", "Our DFT code, HSE06 single point (10 atoms, 98 k-points): 15 s on 16 vCPUs (AMD EPYC).", "Our DFT code, r²SCAN single point with band energies (10 atoms, 6×6×6 k-mesh, bands at 4 k-points): 7 s on 4 vCPUs (AMD EPYC).", "Our DFT code, r²SCAN DFPT Γ-point phonons, permittivity and Born charges with their ground state (10 atoms, 162 k-points, further k-points of its own for the field's response): 2.2 min on 4 vCPUs (AMD EPYC 7R43).", "pydefect, finite-size charge corrections, 44 runs: 2 to 3 s each on 4 vCPUs, summing to 97 s.", "Its runs, timed or not, include those on the perfect crystal, and the semilocal search for the defect's structures."]}}